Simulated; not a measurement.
{"formula": "FeNi2AuN", "space_group": "P4/mmm", "property": "relaxed structure and formation energy", "method": {"name": "r²SCAN", "program": "dft", "known_error": "On magnetic metals in our tests, it missed measured formation enthalpies by 0.08 eV per atom and volumes by 2% on average. Its competing phases and elements may have used any of our builds. Put on one zero, their energies agreed within 0.13 meV per atom in nine of ten, but about one magnetic run in fifty ended in another state."}, "notes": ["A learned potential took the relaxation's first steps, and DFT finished it. No distortion of lower symmetry was looked for, except any that an order of spins or orbitals brings, so the crystal may be unstable against one.", "The values with spin–orbit coupling rest on a further run, with no atom moved and the spins started along c. All the others leave it out.", "The hull is built from a list of measured and predicted phases of these elements, in the same method. Most of those were relaxed by a learned potential and then loosely by DFT, which in a few left the potential's cell as it was.", "In our tests the cohesive energies of 22 transition metals missed by 0.4 eV per atom on average, and a compound carries its elements' errors in proportion.", "The states at the Fermi level are averaged over about 0.1 eV.", "Our list of phases has no other structure of this formula, so none was compared.", "r²SCAN can give a metal moments that are too large, or that the real one lacks, and can choose the wrong order."], "values": {"formation_energy_eV_per_atom": -0.092, "energy_above_hull_meV_per_atom": 0, "cohesive_energy_eV_per_atom": 4.53, "band_gap_eV": 0.0, "states_at_fermi_level_per_eV_per_atom": 0.6, "unenhanced_sommerfeld_coefficient_mJ_per_K2_per_mol_of_atoms": 1.41, "density_g_per_cm3": 11.27, "volume_Å3_per_atom": 11.32, "magnetic_order": "antiferromagnetic", "kind_of_order_is_decided_in_this_method": true, "net_moment_μB_per_formula_unit": 0.0, "formation_energy_with_spin_orbit_eV_per_atom": -0.101, "band_gap_with_spin_orbit_eV": 0.0, "states_at_fermi_level_with_spin_orbit_per_eV_per_atom": 0.59, "dimensions_of_bonding": 3, "is_polar": false, "nearest_neighbours_Å": {"Ni–N": 1.92, "Fe–N": 1.93, "Fe–Au": 2.71}, "neighbours": {"Fe": "2 N at 1.93 Å (180° apart), 4 Au at 2.71 Å and 8 Ni at 2.72 Å", "Ni": "2 N at 1.92 Å (180° apart), 4 Ni at 2.71 Å, 4 Fe at 2.72 Å and 4 Au at 2.72 Å", "Au": "4 Fe at 2.71 Å and 8 Ni at 2.72 Å [cuboctahedron]", "N": "4 Ni at 1.92 Å and 2 Fe at 1.93 Å [NNi₄Fe₂ octahedron]"}, "shortest_distances_of_other_pairs_Å": {"Fe–Fe": 3.83, "Au–Au": 3.83}, "lowest_mixture_of_other_formulas": [{"formula": "FeNi3", "space_group": "Pm-3m", "share_of_atoms": 0.533, "formation_energy_eV_per_atom": -0.13, "structure_is_from": "the Materials Project"}, {"formula": "Au", "share_of_atoms": 0.2}, {"formula": "N2", "space_group": "Pa-3", "share_of_atoms": 0.133, "formation_energy_eV_per_atom": -0.016, "structure_is_from": "the Materials Project"}, {"formula": "FeN", "space_group": "F-43m", "share_of_atoms": 0.133, "formation_energy_eV_per_atom": -0.15, "structure_is_from": "the Materials Project"}], "energy_above_that_mixture_meV_per_atom": -1}, "structure": {"cell": {"a": 3.832, "c": 3.855}, "sites": [["Fe", "1a", 0, 0, 0], ["Ni", "2e", 0, 0.5, 0.5], ["Au", "1c", 0.5, 0.5, 0], ["N", "1b", 0, 0, 0.5]], "relaxed_in": "r²SCAN", "before_relaxation": {"source": "a calculated one from the Alexandria database", "space_group": "P4/mmm", "cell": {"a": 3.872, "c": 3.835}, "sites": [["Fe", "1a", 0, 0, 0], ["Ni", "2e", 0, 0.5, 0.5], ["Au", "1c", 0.5, 0.5, 0], ["N", "1b", 0, 0, 0.5]]}}, "notes_on_the_results": {"notes": ["The formation energy is relative to ferromagnetic bcc Fe, ferromagnetic fcc Ni, fcc Au and N₂ molecules."]}, "run_times": {"relaxation_and_ground_state": ["The learned potential PET-OMat, first guess at the structure, which DFT may not use (5 atoms): 8 s on 4 vCPUs (AMD EPYC).", "r²SCAN single point, 12 runs: from 4 s (5 atoms, 150 k-points, spin-polarised) to 35 s (10 atoms, 810 k-points, spin-polarised) on 4 vCPUs (AMD EPYC), summing to 3.2 min.", "r²SCAN relaxation (5 atoms, 640 k-points, spin-polarised, 6 steps): 10 s on 4 vCPUs (AMD EPYC).", "r²SCAN relaxation (10 atoms, 384 k-points, spin-polarised, 5 steps): 12 s on 16 vCPUs (AMD EPYC).", "r²SCAN single point with band energies (10 atoms, 810 k-points, bands at 175 k-points, spin-polarised): 14 s on 16 vCPUs (AMD EPYC).", "r²SCAN single point with density of states (10 atoms, 216 k-points, 1,728-point k-mesh for the density of states, spin-polarised): 15 s on 16 vCPUs (AMD EPYC).", "r²SCAN+SOC single point with density of states (10 atoms, 216 k-points, 1,728-point k-mesh for the density of states): 33 s on 16 vCPUs (AMD EPYC).", "Together these used 34 vCPU-minutes."]}}